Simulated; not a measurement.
{"formula": "VPO4·H2O", "space_group": "C2/c", "property": "Bader charges", "method": {"name": "r²SCAN+U (U = 1 eV on V), with Bader's analysis of the density", "program": "our DFT code", "known_error": "In our tests on over 100 crystals, our DFT code's and VASP's mean charges of an element differed by 0.01 e in the median, and by about 0.3 e at most, in perchlorates, where our DFT code's match a calculation with all the electrons."}, "notes": ["Sites are numbered by element in the order of the structure's list, and are given only where an element's atoms differ by 0.05 e or more.", "A Bader charge is not an oxidation state: in a salt it's usually smaller, and in an alloy it also counts how the atoms share the space.", "Our own script averages the atoms' charges, and gives any maximum of the density on a bond between two like atoms of a non-metal or metalloid to those atoms.", "The remaining notes are on the crystal's structure and ground state.", "In our tests on oxides, the gap in r²SCAN with a U missed measured ones by 0.5 eV on average, and was about as often too wide as too narrow.", "r²SCAN+U can choose the wrong magnetic order, or give one to a crystal that really has none."], "structure": {"cell": {"a": 6.667, "b": 7.869, "c": 7.363, "beta": 114.89}, "sites": [["V", "4c", 0.25, 0.25, 0], ["H", "8f", 0.0898, 0.0429, 0.7012], ["P", "4e", 0, 0.42, 0.25], ["O", "4e", 0, 0.8825, 0.25], ["O", "8f", 0.027, 0.3088, 0.0916], ["O", "8f", 0.2083, 0.4676, 0.8495]], "relaxed_in": "r²SCAN+U (U = 1 eV on V)", "starting_structure": "a guess, made by putting other elements into another crystal's structure, and relaxing or resizing it with learned potentials"}, "values": {"mean_charges_e": {"V": 2.04, "H": 0.66, "P": 3.89, "O": -1.45}, "charges_of_unlike_sites_e": {"O1": -1.28, "O2": -1.49, "O3": -1.5}, "mean_basin_volumes_Å3": {"V": 8.1, "H": 1.5, "P": 2.7, "O": 14.8}}, "ground_state": {"method": "r²SCAN+U", "program": "our DFT code", "energy_above_hull_meV_per_atom": 0, "magnetic_order": "ferromagnetic"}, "run_times": {"this_property": ["Our DFT code, r²SCAN+U single point with Bader charges (18 atoms, 288 k-points, spin-polarised): 40 s on 16 vCPUs (Intel Xeon)."]}}